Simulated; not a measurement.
{"material": "P4/mmm MnPd(110) on I4/mcm Co₂B(110)", "family": "joints between two conductors", "design": {"substrate": "Co2B", "film": "MnPd", "fit": 1}, "method": "One abrupt interface between two stoichiometric slabs in vacuum, at 0 K, with the film strained to the substrate. Indices are on the axes of each space group's standard setting. Each crystal was relaxed beforehand in r²SCAN+rVV10 in VASP. The learned potential PET-MAD ranked its faces and endings, and with D3 chose the arrangement, and but for magnetic metals and some other magnets set the film's thinning and inner displacements and each slab's far face, which DFT holds as they are. r²SCAN+rVV10 in our DFT code (PAW, 480 eV, dipole correction) relaxed up to 6 Å on each side of the interface, and the same atoms of each slab alone, for up to three pairs of endings. The values are those of the pair with the highest work of separation less the cost of its two cuts, which is the potential's less what the bare slabs gain in DFT.", "check_against_measurements": {"summary": "The works were compared with published values for 30 pairs. The 6 pairs of solid elements, whose values rest on estimated surface energies, were 0.27 J/m² off (root mean square), but the 24 of a metal on a carbide, nitride or boride, mostly measured as liquid drops and then raised by 28% (the median by which the solid metals' calculated surface energies exceed their liquids' measured surface tensions), were 1.3 J/m² too high on average, and their differences hardly beat predicting none (1.15 against 1.26 J/m²). The work functions of 41 faces, nearly all of elements, were 0.31 eV off, and 0.11 eV too low on average. Works between other compounds, and the distance, are unchecked. About a fifth of the library was added after this comparison: most of its magnets, ordered alloys and semimetals, every crystal of over 24 atoms, and those with Pr, Nd or a noble gas.", "properties": {"work of separation": {"bar": "missed, with an error in a change of 1.18 J/m², against a bar of 0.45 and 1.44 for predicting no change", "least_change_taken_as_resolved": "1.45 J/m²"}, "contact potential": {"bar": "missed, with an error in a change of 0.41 eV, against a bar of 0.30 and 0.82 for predicting no change", "least_change_taken_as_resolved": "0.45 eV"}}}, "warnings": ["r²SCAN often makes a magnetic metal's moments too large, as it may MnPd's.", "Only one relative direction of the two magnets' spins was tried.", "Nothing tests how far the two crystals would react in time, or whether this interface could be grown. Other faces, endings or oxygen contents can give very different values."], "substrate": {"formula": "Co2B", "space_group": "I4/mcm", "lattice_lengths_A": [4.914, 4.914, 4.244], "face": "(110)", "cells_in_the_ending": 1, "outer_planes_before_relaxing": "Co₂, Co at 1.2 Å, B₂ at 1.7 Å, Co at 2.3 Å", "on_the_relaxed_bare_face": "each element's outermost atom lies at a depth of 0.0 Å for Co and 1.6 Å for B", "bare_work_function_eV": 4.8}, "film": {"formula": "MnPd", "space_group": "P4/mmm", "lattice_lengths_A": [2.842, 2.842, 3.6], "face": "(110)", "cells_in_the_ending": 1, "outer_planes_before_relaxing": "MnPd, MnPd at 2.0 Å", "on_the_relaxed_bare_face": "each element's outermost atom lies at a depth of 0.0 Å for Mn and 0.1 Å for Pd", "note": "The lattice lengths are the unstrained crystal's, and the bare levels the strained film's.", "bare_work_function_eV": 4.17}, "fit": "2 cells of MnPd(110) on 2 of Co₂B(110), with [1-10] along [1-1-1], in 29.5 Å² and 72 atoms; the film is strained by +3.5% and −1.5% in the plane and −1.1% along its normal", "values": {"work_of_separation_J_per_m2": 3.55, "shortest_distance_across_A": 2.46, "contact_potential_eV": -0.63}, "standard_errors": {}, "definitions": {"work_of_separation_J_per_m2": "The energy to part the interface into two relaxed slabs, with the film still strained.", "shortest_distance_across_A": "The shortest distance between an atom of the substrate and one of the film.", "contact_potential_eV": "The film's work function less the substrate's, on the bare faces that join."}, "search": ["the learned potential PET-MAD, with D3's dispersion, relaxed 32 placings of 2 pairs of endings, and has a work of separation of 4.64 J/m² for this one", "Co₂B ends, before relaxing and in one cell of its face, in Co₂, Co at 1.2 Å, B₂ at 1.7 Å, Co at 2.3 Å", "MnPd ends, before relaxing and in one cell of its face, in MnPd, MnPd at 2.0 Å", "MnPd's (110) is (100) on the fcc-like axes that are often used for it", "the potential has no spin, and was given Ni in place of Co and V in place of Mn", "in the search, ferromagnetic Co₂B kept its bulk's structure throughout", "in the search, magnetic MnPd kept its bulk's structure throughout"], "other_endings": ["in the same DFT with Co₂B ending in Co, B₂ at 0.6 Å, Co at 1.1 Å, Co₂ at 2.3 Å, which ranks 0.42 J/m² behind: contact potential −0.27 eV and work of separation 3.20 J/m², with a bare work function of 4.44 eV for Co₂B and Pd–B nearest across (its joined cell's furthest atom, of B, moved 0.19 Å)"], "bonding": "shortest distance across 2.46 Å (Mn–Co, the film's atom first); contacts within 1.17 times their covalent radii and 0.7 Å of both atoms' shortest: Mn–Co 13.6 per nm² at 2.46–2.49 Å, Pd–Co 13.6 per nm² at 2.58–2.64 Å", "magnetism": ["bulk MnPd is antiferromagnetic, with 4.1 µB on Mn, which came lowest from 6 collinear starts in VASP's r²SCAN before it was relaxed, by 89 meV for each magnetic atom; longer and non-collinear orders weren't tried, and the real crystal's may differ", "in our DFT code's spheres, which differ from VASP's, its magnetic atoms nearest the interface have 3.9 µB on Mn, against 4.3 µB on Mn at the bare face; inside the slab they have 4.1 µB on Mn", "MnPd's cells are counted as magnetic ones, and its slab's moments needn't cancel", "with spins started as in the bulk, the joined cell has 43.0 µB, and its parts 43.8"], "moments_of_the_structures_atoms_bohr_magnetons": [1.53, -0.07, -0.07, 1.32, 1.4, 1.41, 1.44, -0.07, -0.07, 1.41, 1.41, 1.41, 1.39, -0.07, -0.07, 1.42, 1.37, 1.33, 1.33, -0.08, -0.08, 1.58, 1.71, 1.67, 1.53, -0.07, -0.07, 1.32, 1.4, 1.4, 1.45, -0.07, -0.07, 1.41, 1.41, 1.41, 1.39, -0.07, -0.07, 1.43, 1.34, 1.39, 1.39, -0.08, -0.08, 1.56, 1.72, 1.75, -0.06, -4.3, 4.1, -0.03, 0.01, -4.09, 4.1, -0.0, 0.04, -4.07, 3.9, 0.1, -0.06, -4.3, 4.1, -0.03, 0.01, -4.09, 4.1, -0.0, 0.04, -4.08, 3.88, 0.1], "structure": {"cell_A": [[4.071, 0.0, 0.0], [0.352, 7.243, 0.0], [0.0, 0.0, 38.4]], "symbols": "Co B B Co Co Co Co B B Co Co Co Co B B Co Co Co Co B B Co Co Co Co B B Co Co Co Co B B Co Co Co Co B B Co Co Co Co B B Co Co Co Pd Mn Mn Pd Pd Mn Mn Pd Pd Mn Mn Pd Pd Mn Mn Pd Pd Mn Mn Pd Pd Mn Mn Pd", "substrate_atoms": 48, "positions_from_the_learned_potential_A": [[3.69, 2.72, 6.88], [1.66, 2.72, 7.45], [0.55, 0.91, 7.45], [2.59, 0.91, 8.02], [2.7, 3.33, 9.19], [0.62, 2.11, 9.19], [2.59, 0.91, 10.36], [0.55, 0.91, 10.92], [1.66, 2.72, 10.92], [3.69, 2.72, 11.49], [1.59, 1.52, 12.66], [3.59, 0.3, 12.66], [3.69, 2.72, 13.83], [1.66, 2.72, 14.4], [0.55, 0.91, 14.4], [2.59, 0.91, 14.97], [2.7, 3.33, 16.14], [0.62, 2.11, 16.14], [2.59, 0.91, 17.31], [0.55, 0.91, 17.87], [1.66, 2.72, 17.87], [3.69, 2.72, 18.44], [1.59, 1.52, 19.61], [3.59, 0.3, 19.61], [1.83, 6.34, 6.88], [3.87, 6.34, 7.45], [2.76, 4.53, 7.45], [0.73, 4.53, 8.02], [0.84, 6.95, 9.19], [2.83, 5.73, 9.19], [0.73, 4.53, 10.36], [2.76, 4.53, 10.92], [3.87, 6.34, 10.92], [1.83, 6.34, 11.49], [3.8, 5.14, 12.66], [1.73, 3.92, 12.66], [1.83, 6.34, 13.83], [3.87, 6.34, 14.4], [2.76, 4.53, 14.4], [0.73, 4.53, 14.97], [0.84, 6.95, 16.14], [2.83, 5.73, 16.14], [0.73, 4.53, 17.31], [2.76, 4.53, 17.87], [3.87, 6.34, 17.87], [1.83, 6.34, 18.44], [3.8, 5.14, 19.61], [1.73, 3.92, 19.61], [2.84, 6.3, 31.52], [0.72, 4.49, 31.52], [2.75, 4.49, 29.53], [0.81, 6.3, 29.53], [2.84, 6.3, 27.54], [0.72, 4.49, 27.54], [2.75, 4.49, 25.55], [0.81, 6.3, 25.55], [2.84, 6.3, 23.57], [0.72, 4.49, 23.57], [2.75, 4.49, 21.58], [0.81, 6.3, 21.58], [2.67, 2.68, 31.52], [0.54, 0.87, 31.52], [2.58, 0.87, 29.53], [0.63, 2.68, 29.53], [2.67, 2.68, 27.54], [0.54, 0.87, 27.54], [2.58, 0.87, 25.55], [0.63, 2.68, 25.55], [2.67, 2.68, 23.57], [0.54, 0.87, 23.57], [2.58, 0.87, 21.58], [0.63, 2.68, 21.58]], "relaxed_positions_A": [[3.69, 2.72, 6.88], [1.66, 2.72, 7.45], [0.55, 0.91, 7.45], [2.59, 0.91, 8.02], [2.7, 3.33, 9.19], [0.62, 2.11, 9.19], [2.59, 0.91, 10.36], [0.55, 0.91, 10.92], [1.66, 2.72, 10.92], [3.69, 2.72, 11.49], [1.59, 1.52, 12.66], [3.59, 0.3, 12.66], [3.69, 2.72, 13.83], [1.66, 2.72, 14.4], [0.55, 0.91, 14.4], [2.59, 0.91, 14.95], [2.69, 3.33, 16.15], [0.62, 2.11, 16.13], [2.59, 0.91, 17.28], [0.56, 0.91, 17.82], [1.63, 2.7, 17.84], [3.66, 2.73, 18.61], [1.6, 1.49, 19.53], [3.63, 0.33, 19.54], [1.83, 6.34, 6.88], [3.87, 6.34, 7.45], [2.76, 4.53, 7.45], [0.73, 4.53, 8.02], [0.84, 6.95, 9.19], [2.83, 5.73, 9.19], [0.73, 4.53, 10.36], [2.76, 4.53, 10.92], [3.87, 6.34, 10.92], [1.83, 6.34, 11.49], [3.8, 5.14, 12.66], [1.73, 3.92, 12.66], [1.83, 6.34, 13.83], [3.87, 6.34, 14.4], [2.76, 4.53, 14.4], [0.73, 4.53, 14.96], [0.84, 6.95, 16.13], [2.84, 5.73, 16.15], [0.72, 4.53, 17.29], [2.76, 4.52, 17.87], [3.9, 6.36, 17.85], [1.87, 6.33, 18.6], [3.8, 5.16, 19.56], [1.68, 3.89, 19.57], [2.85, 6.26, 31.61], [0.73, 4.45, 31.61], [2.76, 4.45, 29.62], [0.82, 6.26, 29.62], [2.85, 6.26, 27.63], [0.73, 4.45, 27.63], [2.76, 4.45, 25.63], [0.83, 6.26, 25.64], [2.87, 6.27, 23.68], [0.73, 4.45, 23.6], [2.78, 4.45, 21.72], [0.87, 6.25, 21.6], [2.68, 2.64, 31.61], [0.55, 0.82, 31.61], [2.59, 0.82, 29.62], [0.64, 2.64, 29.62], [2.68, 2.64, 27.63], [0.55, 0.82, 27.63], [2.59, 0.82, 25.63], [0.63, 2.63, 25.64], [2.65, 2.62, 23.67], [0.55, 0.82, 23.59], [2.58, 0.82, 21.71], [0.59, 2.64, 21.61]], "largest_force_eV_per_A": 0.075}, "run_times": ["structure search with the learned potential PET-MAD and D3 (72 atoms): 70 s on 16 vCPUs (AMD EPYC).", "r²SCAN+rVV10 relaxation of a slab in our DFT code, 5 runs (24 to 72 atoms): 68 to 623 s each on 16 vCPUs (AMD EPYC, Intel Xeon).", "r²SCAN+rVV10 single point of a slab in our DFT code, 5 runs (24 to 72 atoms): 57 to 1,520 s each on 16 vCPUs (AMD EPYC, Intel Xeon)."]}